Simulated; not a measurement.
{"formula": "VMnCoSi", "space_group": "F-43m", "property": "magnetic moments under pressure", "method": {"name": "r²SCAN, from cells of slightly less and more volume with the shape and atoms relaxed, at 0 K", "program": "dft", "known_error": "In our tests of r²SCAN on three strongly magnetic metals, the net moment's fall with pressure was within 12% of the measured one in two of them, but three times too small in YFe₂, and in 29 crystals whose d ln m/d ln V was 1 or more, another meta-GGA found no magnetic order in half, and typically differed by a factor of two in the rest."}, "notes": ["The remaining notes are on the crystal's structure and ground state.", "r²SCAN puts the magnetic metals Cr, Fe and Co too low in energy beside many of their compounds, so one that has been made can seem unstable, most of all where that element is among its competing phases.", "r²SCAN can give a metal moments that are too large, or that the real one lacks, and can choose the wrong order."], "values": {"log_moment_slope_with_log_volume": 4.54, "hydrostatic_bulk_modulus_GPa": 227}, "structure": {"cell": {"a": 5.621}, "sites": [["V", "4a", 0, 0, 0], ["Mn", "4c", 0.25, 0.25, 0.25], ["Co", "4d", 0.75, 0.75, 0.75], ["Si", "4b", 0.5, 0.5, 0.5]], "relaxed_in": "r²SCAN", "starting_structure": "a calculated one from the Open Quantum Materials Database"}, "ground_state": {"method": "r²SCAN", "program": "dft", "energy_above_hull_meV_per_atom": 85, "magnetic_order": "ferrimagnetic"}, "notes_on_the_results": {"notes": ["With 2% less and more volume (steps of 0.02 in ln V), and the shape and atoms relaxed, in the same magnetic order, the pressure changes by +4.81 and −4.26 GPa, which is a bulk modulus of 227 GPa.", "The integral of the spin density's size, which is 0.60 μB per atom, changes by −8.33% when squeezed and by +9.82% when stretched, so d ln m/d ln V is 4.54. The net moment doesn't change."]}, "run_times": {"this_property": ["r²SCAN relaxation in a fixed cell, 3 runs (4 atoms, 17×17×17 k-mesh, spin-polarised, 1 step): 7 to 10 s each on 16 vCPUs, summing to 26 s."]}}